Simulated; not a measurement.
{"material": "amorphous SiO₂/largely crystalline HfO₂ with an oxide layer of 50% B and 50% Ca, at 10.9×10¹⁴ cations/cm²", "family": "thinner and thicker dipole layers between amorphous silica and largely crystalline hafnia", "design": {"dopant": "B", "codopant": "Ca", "share": 50, "cations": 12}, "added_cations_1e14_per_cm2": {"B": 5.44, "Ca": 5.44}, "method": "Learned potentials made this structure. NEP89 quenched the two films, and PET-MAD relaxed them, and then, with every mass set to 25 u, melted the middle of the stack at 5000 K, held it at 3200 K for 4.5 ps, cooled it to 1400 K in 9 ps and then to 100 K, and relaxed it. r²SCAN at 500 eV (PAW, Γ point, dipole correction) then relaxed it for up to 12 steps, towards 0.12 eV/Å. Atoms tagged 0 stayed where the potentials put them, and those tagged 2 moved as one body. The undoped stacks' and crystalline oxides' values were calculated beforehand in the DFT code, with the same PAW files. A threshold shift is the vacuum step of a blank, which is the same stack with a layer of HfO₂, less this stack's. The blank's layer has as many cations as this one. What HSE06 adds to the blank is taken from a blank with eight. No cell was tested for whether bonds still join the silica to the hafnia.", "check_against_measurements": "At this dose the method failed its check. With La, Al and Y, mean shifts from the blank were 0.37 V off, where predicting no shift gives 0.29, though the three came out in the measured order. From the stack with no layer, which wasn't the check's zero, they were 0.20 V off. The measured values were interpolated or scaled from other doses, and the other elements and quantities are unchecked at this one. No measured shift was compared for B. No measured shift was compared for Ca.", "limits": "There is no silicon channel, gate metal or fixed charge, and the layer was put at the interface by hand. The potentials have no explicit long-range electrostatics. PET-MAD's energies favour large dipoles more than r²SCAN's do, so it probably exaggerates differences between layers. The slab's free faces can set its gap. The melt's height is fixed by an assumed volume for each oxide, which the added thickness mostly repeats.", "note": "This is one small glass. Its step scatters from glass to glass by 0.6 to 1.2 V, depending on the layer, so only the mean of many is a prediction. A state's shares are as the DFT code divides it among the atoms, and another division would give other shares.", "zero_of_the_shifts": "The blank only adds HfO₂ to HfO₂, which should shift nothing, yet its vacuum step lies 0.41 ± 0.05 V from that of the stack with no layer, for an unknown cause. So the zero of these shifts is unsure by about that much, and those from the blank were mostly more negative than the measured ones.", "threshold_shift_of_all_cells_V": {"mean": -0.853, "standard_error": 0.074, "cells": 128, "mean_from_the_stack_with_no_layer": -0.443}, "r2SCAN": {"vacuum_step_hafnia_less_silica_eV": -0.943, "slab_gap_eV": 4.355, "highest_filled_state_shares": {"O": 0.95, "Si": 0.03, "Hf": 0.0, "Ca": 0.02, "B": 0.0}, "lowest_empty_state_shares": {"O": 0.4, "Si": 0.0, "Hf": 0.59, "Ca": 0.0, "B": 0.0}, "threshold_shift_V": -1.049, "largest_force_left_eV_per_angstrom": 0.097, "dopants": {"B": {"effective_coordination_number": 2.94, "oxygen_bond_angstrom": 1.37, "share_of_its_oxygens_on_Si": 0.38, "share_of_its_oxygens_on_Hf": 0.31}, "Ca": {"effective_coordination_number": 4.76, "oxygen_bond_angstrom": 2.332, "share_of_its_oxygens_on_Si": 0.68, "share_of_its_oxygens_on_Hf": 0.24}}, "Si_O_Si_bridges": 40, "oxygens_on_one_Si": 16, "O_O_bonds": 0}, "structure_from_the_learned_potentials": {"cell_angstrom": [10.5, 10.5, 30.0], "elements": "O O Si O Si Si Si O O O O Si O O O O O O O Si O Si O Si O Si Si O O Si O Si O O O O O Si O O Si O Si Si O O Si O O O O Si Si O O O Si O Si O O O O O O O O Si O Si Si O Hf O O Hf O Hf O O Hf O Hf O O O O O Hf Hf O O Hf O O O O Hf O O Hf O O O O O O O Hf Hf O O O O Hf O Hf O Hf Hf O O Hf Hf Hf O O Hf O O Hf O Hf O O O O Hf O Hf O O O O Ca O O O Ca O O O O B O O Ca B O Ca B O B O B Ca O Ca O O B", "tags": "011100011011011010010101011011011011110001000101111110110001100010011101221111111222212112211211212112111122122121222221122211212222211122112121111111111111111111111111111", "positions_angstrom": [[1.367, 3.552, 9.052], [0.614, 3.436, 11.614], [6.782, 5.029, 9.56], [6.067, 6.076, 10.586], [2.68, 0.043, 7.257], [1.785, 3.06, 7.556], [7.221, 2.867, 5.94], [5.991, 1.258, 14.654], [8.954, 9.814, 11.035], [1.906, 1.447, 7.489], [6.226, 10.153, 11.426], [3.721, 7.878, 12.137], [5.672, 4.278, 8.644], [9.877, 7.047, 15.198], [5.141, 7.348, 12.701], [3.459, 10.0, 8.603], [3.728, 2.383, 13.071], [0.466, 3.497, 6.63], [2.461, 7.602, 8.582], [2.574, 1.96, 14.151], [6.526, 1.433, 5.539], [1.64, 9.561, 13.297], [8.234, 2.994, 7.293], [7.514, 10.343, 10.521], [9.153, 5.465, 6.563], [6.004, 6.017, 12.236], [7.012, 2.578, 11.233], [6.089, 9.77, 6.773], [7.703, 1.476, 10.331], [3.054, 8.7, 17.774], [8.081, 5.749, 8.881], [10.296, 8.914, 10.812], [2.348, 1.571, 10.611], [5.876, 3.805, 6.153], [4.732, 9.955, 15.443], [10.002, 7.38, 11.001], [7.38, 6.023, 12.993], [1.835, 3.051, 10.553], [10.291, 7.312, 7.876], [7.688, 7.738, 7.351], [4.943, 3.433, 7.464], [5.354, 2.572, 11.104], [8.811, 6.591, 7.684], [9.366, 3.856, 6.41], [3.839, 0.305, 6.109], [3.859, 8.622, 10.714], [5.399, 0.698, 6.506], [3.095, 4.026, 11.061], [9.519, 4.163, 13.584], [5.1, 4.7, 12.637], [3.222, 9.073, 13.116], [0.518, 3.93, 13.187], [7.414, 2.064, 14.325], [5.242, 8.067, 8.563], [7.524, 4.002, 10.604], [1.45, 3.098, 14.22], [3.756, 8.474, 9.134], [8.5, 3.417, 5.021], [6.584, 8.789, 7.941], [6.918, 9.542, 14.668], [1.126, 5.453, 13.203], [1.533, 9.385, 6.96], [3.312, 3.668, 7.254], [7.314, 9.8, 8.99], [6.577, 6.644, 16.334], [0.505, 9.265, 9.353], [5.182, 1.82, 7.696], [3.891, 0.543, 16.408], [7.34, 2.568, 12.795], [4.287, 3.479, 11.985], [1.046, 8.33, 8.139], [0.905, 9.496, 11.895], [8.435, 9.635, 23.445], [4.937, 0.571, 24.972], [4.992, 6.815, 20.934], [1.253, 0.061, 19.7], [1.514, 6.849, 21.113], [4.835, 5.215, 19.61], [8.404, 9.354, 21.387], [6.861, 9.402, 19.352], [10.192, 2.704, 20.868], [10.183, 5.503, 23.163], [1.431, 4.384, 23.449], [3.185, 0.247, 23.16], [3.184, 5.494, 23.154], [0.922, 4.924, 17.538], [10.185, 0.252, 23.152], [3.141, 0.815, 19.558], [1.507, 5.335, 19.652], [6.685, 6.97, 24.545], [1.433, 0.569, 24.973], [4.943, 1.068, 17.504], [5.171, 0.171, 19.415], [1.43, 3.011, 24.923], [4.387, 8.862, 18.698], [6.931, 1.416, 19.18], [4.93, 3.013, 24.927], [8.384, 5.366, 19.553], [3.183, 2.969, 22.967], [5.066, 1.564, 20.948], [6.752, 2.713, 20.894], [8.432, 5.823, 24.979], [10.011, 9.291, 19.413], [1.342, 4.11, 21.277], [1.434, 9.383, 21.324], [2.696, 10.152, 17.037], [10.184, 8.226, 22.966], [6.684, 8.224, 22.962], [6.616, 8.041, 20.817], [10.185, 6.973, 24.551], [4.934, 5.821, 24.968], [3.2, 3.866, 19.42], [10.185, 2.976, 22.965], [8.273, 6.87, 20.928], [3.185, 6.968, 24.542], [3.184, 8.22, 22.958], [10.186, 1.719, 24.547], [6.686, 0.252, 23.155], [6.685, 1.717, 24.55], [3.218, 2.504, 20.88], [8.502, 4.149, 21.256], [8.436, 0.57, 24.973], [1.434, 9.634, 23.444], [3.185, 1.718, 24.551], [10.186, 7.887, 20.846], [4.965, 4.054, 21.323], [8.434, 8.265, 24.918], [3.203, 7.973, 20.709], [4.934, 8.262, 24.916], [8.436, 3.011, 24.92], [4.934, 4.38, 23.448], [6.685, 5.499, 23.157], [8.435, 4.386, 23.45], [4.896, 9.377, 21.232], [8.473, 1.576, 21.233], [6.675, 6.503, 18.819], [1.436, 8.263, 24.917], [4.936, 9.634, 23.444], [10.152, 1.28, 19.288], [8.479, 0.12, 19.804], [1.436, 5.822, 24.974], [1.372, 1.576, 21.141], [6.679, 2.972, 22.969], [8.934, 4.88, 17.473], [4.812, 7.472, 15.175], [10.207, 6.399, 19.454], [9.192, 9.104, 14.152], [8.502, 0.833, 14.407], [9.191, 5.554, 11.686], [1.844, 0.578, 13.786], [7.481, 3.192, 15.435], [3.286, 1.792, 15.59], [2.641, 6.715, 11.951], [8.22, 9.992, 14.392], [3.095, 7.577, 16.67], [10.14, 3.924, 19.198], [4.168, 0.471, 11.051], [5.907, 10.433, 14.887], [6.72, 4.034, 19.391], [1.462, 6.319, 15.785], [10.176, 4.537, 17.898], [0.978, 8.567, 14.401], [10.119, 8.203, 14.607], [1.973, 8.678, 18.994], [6.189, 6.124, 17.491], [6.342, 2.952, 17.346], [3.187, 6.401, 19.293], [8.251, 5.41, 15.115], [3.108, 6.199, 14.236], [5.253, 5.094, 17.566], [2.347, 6.079, 13.148]]}, "structure_after_r2SCAN": {"cell_angstrom": [10.5, 10.5, 30.0], "elements": "O O Si O Si Si Si O O O O Si O O O O O O O Si O Si O Si O Si Si O O Si O Si O O O O O Si O O Si O Si Si O O Si O O O O Si Si O O O Si O Si O O O O O O O O Si O Si Si O Hf O O Hf O Hf O O Hf O Hf O O O O O Hf Hf O O Hf O O O O Hf O O Hf O O O O O O O Hf Hf O O O O Hf O Hf O Hf Hf O O Hf Hf Hf O O Hf O O Hf O Hf O O O O Hf O Hf O O O O Ca O O O Ca O O O O B O O Ca B O Ca B O B O B Ca O Ca O O B", "tags": "011100011011011010010101011011011011110001000101111110110001100010011101221111111222212112211211212112111122122121222221122211212222211122112121111111111111111111111111111", "positions_angstrom": [[1.367, 3.552, 9.052], [0.646, 3.471, 11.617], [6.788, 5.021, 9.56], [6.072, 6.062, 10.588], [2.68, 0.043, 7.257], [1.785, 3.06, 7.556], [7.221, 2.867, 5.94], [6.003, 1.246, 14.61], [8.952, 9.774, 11.038], [1.906, 1.447, 7.489], [6.231, 10.163, 11.421], [3.75, 7.852, 12.138], [5.672, 4.278, 8.644], [9.894, 7.047, 15.257], [5.177, 7.344, 12.7], [3.459, 10.0, 8.603], [3.73, 2.383, 13.06], [0.466, 3.497, 6.63], [2.461, 7.602, 8.582], [2.584, 1.938, 14.14], [6.526, 1.433, 5.539], [1.654, 9.527, 13.295], [8.234, 2.994, 7.293], [7.525, 10.331, 10.521], [9.153, 5.465, 6.563], [6.026, 6.001, 12.239], [7.03, 2.561, 11.225], [6.089, 9.77, 6.773], [7.74, 1.458, 10.338], [3.044, 8.682, 17.78], [8.081, 5.749, 8.881], [10.301, 8.892, 10.806], [2.362, 1.578, 10.615], [5.876, 3.805, 6.153], [4.754, 9.949, 15.432], [10.021, 7.351, 10.962], [7.408, 5.992, 12.983], [1.851, 3.059, 10.549], [10.291, 7.312, 7.876], [7.688, 7.738, 7.351], [4.943, 3.433, 7.464], [5.372, 2.555, 11.101], [8.811, 6.591, 7.684], [9.366, 3.856, 6.41], [3.839, 0.305, 6.109], [3.86, 8.602, 10.715], [5.399, 0.698, 6.506], [3.125, 4.024, 11.039], [9.54, 4.171, 13.589], [5.119, 4.687, 12.634], [3.236, 9.043, 13.112], [0.538, 3.933, 13.198], [7.426, 2.067, 14.316], [5.242, 8.067, 8.563], [7.531, 3.986, 10.589], [1.448, 3.062, 14.221], [3.756, 8.474, 9.134], [8.5, 3.417, 5.021], [6.584, 8.789, 7.941], [6.955, 9.541, 14.689], [1.172, 5.442, 13.262], [1.533, 9.385, 6.96], [3.312, 3.668, 7.254], [7.314, 9.8, 8.99], [6.552, 6.58, 16.333], [0.505, 9.265, 9.353], [5.182, 1.82, 7.696], [3.898, 0.521, 16.405], [7.371, 2.564, 12.784], [4.306, 3.47, 11.973], [1.046, 8.33, 8.139], [0.906, 9.454, 11.9], [8.4, 9.56, 23.471], [4.902, 0.496, 24.999], [4.972, 6.759, 20.938], [1.227, 0.021, 19.74], [1.484, 6.79, 21.129], [4.797, 5.164, 19.628], [8.38, 9.294, 21.412], [6.831, 9.362, 19.396], [10.158, 2.655, 20.891], [10.148, 5.428, 23.19], [1.396, 4.309, 23.475], [3.15, 0.172, 23.187], [3.149, 5.419, 23.181], [0.884, 4.907, 17.56], [10.15, 0.177, 23.179], [3.109, 0.784, 19.569], [1.475, 5.283, 19.678], [6.65, 6.895, 24.572], [1.398, 0.494, 25.0], [4.935, 1.046, 17.514], [5.144, 0.134, 19.429], [1.396, 2.936, 24.95], [4.39, 8.84, 18.673], [6.906, 1.378, 19.204], [4.895, 2.938, 24.954], [8.344, 5.323, 19.574], [3.148, 2.894, 22.993], [5.034, 1.51, 20.976], [6.72, 2.66, 20.917], [8.397, 5.748, 25.006], [9.99, 9.242, 19.45], [1.305, 4.048, 21.297], [1.412, 9.316, 21.344], [2.7, 10.127, 17.017], [10.149, 8.151, 22.993], [6.649, 8.149, 22.989], [6.58, 7.999, 20.852], [10.15, 6.898, 24.578], [4.899, 5.746, 24.995], [3.166, 3.813, 19.444], [10.15, 2.901, 22.992], [8.225, 6.816, 20.946], [3.15, 6.893, 24.568], [3.149, 8.145, 22.984], [10.151, 1.644, 24.573], [6.651, 0.176, 23.182], [6.65, 1.642, 24.577], [3.185, 2.449, 20.906], [8.473, 4.09, 21.276], [8.401, 0.494, 24.999], [1.399, 9.559, 23.471], [3.15, 1.642, 24.578], [10.149, 7.835, 20.875], [4.93, 3.997, 21.342], [8.399, 8.19, 24.945], [3.168, 7.915, 20.736], [4.899, 8.187, 24.943], [8.401, 2.936, 24.947], [4.899, 4.305, 23.474], [6.65, 5.424, 23.183], [8.4, 4.311, 23.477], [4.847, 9.32, 21.245], [8.44, 1.515, 21.269], [6.66, 6.457, 18.807], [1.402, 8.188, 24.944], [4.901, 9.559, 23.471], [10.122, 1.241, 19.324], [8.452, 0.073, 19.84], [1.402, 5.747, 25.001], [1.338, 1.516, 21.178], [6.644, 2.897, 22.996], [8.9, 4.84, 17.487], [4.814, 7.468, 15.21], [10.171, 6.354, 19.494], [9.243, 9.125, 14.21], [8.522, 0.845, 14.421], [9.209, 5.533, 11.679], [1.867, 0.552, 13.759], [7.466, 3.193, 15.425], [3.296, 1.767, 15.576], [2.685, 6.672, 11.974], [8.254, 10.001, 14.423], [3.084, 7.55, 16.682], [10.105, 3.875, 19.21], [4.164, 0.458, 11.097], [5.93, 10.426, 14.875], [6.685, 3.991, 19.419], [1.477, 6.267, 15.8], [10.143, 4.502, 17.92], [1.01, 8.532, 14.405], [10.148, 8.191, 14.648], [1.969, 8.658, 19.004], [6.166, 6.067, 17.501], [6.348, 2.927, 17.357], [3.15, 6.356, 19.311], [8.262, 5.408, 15.144], [3.167, 6.176, 14.265], [5.228, 5.04, 17.58], [2.401, 6.054, 13.185]]}, "run_times": ["melt and quench of 2 cells with the learned potential PET-MAD, 64 runs (171 atoms): 2,069 to 6,524 s each on 4 vCPUs (AMD EPYC, Intel Xeon).", "r²SCAN relaxation, 128 runs (171 atoms): 123 to 849 s each on 16 vCPUs (AMD EPYC, Intel Xeon).", "HSE06 single point, 4 runs (171 atoms): 473 to 707 s each on 16 vCPUs (AMD EPYC)."]}